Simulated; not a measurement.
{"formula": "RuP4", "space_group": "P-1", "property": "point defect", "of": {"defect": "O on P's site", "site": ["P", "2i", 0.273, 0.4272, 0.4508]}, "method": {"name": "DD-RSH-CAM supercell at one k-point, with the atoms held where r²SCAN left them after a search in PBEsol, and corrected for its size", "program": "VASP 6.6.1, with our DFT code for the band gap and the permittivities, and pydefect 0.10.1 for the correction", "known_error": "Seventeen donors' levels were 0.19 eV from measured ones on average, but the six deeper than 0.1 eV were 0.4 off and the worst 1.7."}, "notes": ["VASP then ran DD-RSH-CAM on four of the defect's structures and on the perfect cell, with the atoms held. Those are the states that were stable in r²SCAN or might become so, and the hybrid hasn't tested any other charge. The valence-band top is the perfect cell's highest level, moved by r²SCAN's step from its k-point to the true top, and the gap of 1.8 eV is DD-RSH-CAM's by our DFT code. DD-RSH-CAM's share of exact exchange falls from 100% at short range to 6% at long range, which is the inverse of the crystal's electronic permittivity, and is half way between at 0.3 Å. Where a band edge is made of d levels whose shell isn't full, DD-RSH-CAM's gap can be far too wide: by 1 to 3 eV in the monoxides from MnO to NiO (Liu et al., 2020, J. Phys.: Condens. Matter 32, 015502). In our tests it is 0.7 eV too wide in TiO₂, whose shell is empty, and in LiCoO₂, whose cobalt has no moment, it is 6.5 eV where HSE06 gives 4.2.", "Only the nearest neighbours are listed, so longer bonds may be left out.", "The remaining notes are on the crystal's structure and ground state.", "The gap in r²SCAN is typically 20 to 30% too narrow, by our tests."], "caution": "Some of these results are doubtful; see the notes after them.", "structure": {"cell": {"a": 4.732, "b": 7.17, "c": 7.548, "alpha": 111.1, "beta": 90.37, "gamma": 100.52}, "sites": [["Ru", "1a", 0, 0, 0], ["Ru", "2i", 0.0587, 0.6265, 0.3291], ["P", "2i", 0.1787, 0.1616, 0.7849], ["P", "2i", 0.2059, 0.7042, 0.8759], ["P", "2i", 0.273, 0.4272, 0.4508], ["P", "2i", 0.3409, 0.914, 0.5625], ["P", "2i", 0.3912, 0.1691, 0.2316], ["P", "2i", 0.4016, 0.6317, 0.0993]], "relaxed_in": "r²SCAN", "starting_structure": "a measured one from the Crystallography Open Database"}, "values": {"host_band_gap_eV": 1.78, "stable_charges": [1, 0, -1], "transition_levels": [{"charges": "+1/0", "above_valence_band_eV": 0.87, "below_conduction_band_eV": 0.9}, {"charges": "0/-1", "above_valence_band_eV": 1.32, "below_conduction_band_eV": 0.46}]}, "ground_state": {"method": "r²SCAN", "program": "our DFT code", "energy_above_hull_meV_per_atom": 0, "magnetic_order": "none"}, "notes_on_the_results": {"notes": ["Charges from +1 to −3 were calculated, in a supercell of 75 atoms whose images lie 10.2 Å apart. There, at one mean-value k-point, away from Γ, VASP relaxed 20 defect structures with PBEsol, and then, with r²SCAN, the best at each charge that the defect held. A relaxation stops, often at its first step in the second functional, once it is predicted to gain under 4 meV more in the first or 8 meV in the second, and that gain is counted. One that runs out of steps may have up to 50 meV left. The size correction (after Kumagai and Oba) uses a static permittivity of 17.8 to 19.6 by axis. Of three sites it is on the one that is lowest at a charge of +1, by 0.44 and 0.47 eV in PBEsol. Its other charges were started only there, and on another site its levels may differ. Of the six sites that P has, only three were calculated.", "As the Fermi level rises through the gap, the defect's charge goes from +1 to 0, then −1. (+1/0) lies 0.87 eV above the valence-band top and 0.90 eV below the conduction-band bottom. (0/−1) lies 1.32 eV above the valence-band top and 0.46 eV below the conduction-band bottom.", "Counting from the valence-band top, the study from r²SCAN's energies, in HSE06's gap of 1.9 eV, has (+1/0) at 1.07 eV; (0/−1) at 1.44 eV. That puts (+1/0) 0.85 eV and (0/−1) 0.49 eV below HSE06's conduction-band bottom.", "At a charge of +1, it has 2 P at 1.71 to 1.81 Å, where P had 2 P at 2.16 to 2.20 Å and 2 Ru at 2.32 to 2.38 Å (of which 2 Ru are now 2.52 to 2.92 Å away), and lies 0.5 Å off the site. At a charge of 0, with one unpaired electron and 61% of the atoms' spin on one Ru, it has 2 P at 1.70 to 1.79 Å, where P had 2 P at 2.16 to 2.20 Å and 2 Ru at 2.32 to 2.38 Å (of which 2 Ru are now 2.53 to 3.02 Å away), and lies 0.6 Å off the site. At a charge of −1, it has 2 P at 1.68 to 1.75 Å, where P had 2 P at 2.16 to 2.20 Å and 2 Ru at 2.32 to 2.38 Å (of which 2 Ru are now 2.60 to 3.12 Å away), and lies 0.6 Å off the site.", "At a charge of −2, DD-RSH-CAM leaves a force of 1.0 eV/Å, net of any in the perfect cell, on an atom of a localised state that misses being stable by 0.11 eV, so that state might gain up to some tenths of an eV by relaxing."]}, "run_times": {"this_property": ["Our DFT code, r²SCAN DFPT permittivity and Born charges with their ground state (15 atoms, 72 k-points, 240-point k-mesh for the density and further k-points of its own for the field's response): 1.9 min on 16 vCPUs (AMD EPYC).", "Our DFT code, RPA@r²SCAN dielectric matrix at one q-point with its ground state (15 atoms, 2 k-points, 977 empty bands, 150 eV screening cutoff): 16 s on 16 vCPUs (Intel Xeon).", "Our DFT code, DD-RSH-CAM single point (15 atoms, 72 k-points): 3.5 min on 16 vCPUs (Intel Xeon).", "Our DFT code, DD-RSH-CAM's screened stand-in single point with band energies (15 atoms, 72 k-points, bands at 8 k-points): 5.4 min on 16 vCPUs (AMD EPYC).", "Our DFT code, r²SCAN single point (15 atoms, 45 k-points): 9 s on 4 vCPUs (AMD EPYC).", "Our DFT code, HSE06 single point with band energies (15 atoms, 72 k-points, bands at 8 k-points): 4.9 min on 16 vCPUs (AMD EPYC).", "Our DFT code, r²SCAN single point with band energies (15 atoms, 96 k-points, bands at 4 k-points): 10 s on 16 vCPUs (Intel Xeon).", "Our DFT code, r²SCAN DFPT Γ-point phonons, permittivity and Born charges with their ground state (15 atoms, 72 k-points, 240-point k-mesh for the density and further k-points of its own for the field's response): 2.2 min on 16 vCPUs (AMD EPYC).", "pydefect, finite-size charge corrections, 25 runs: 2 to 3 s each on 4 vCPUs (AMD EPYC), summing to 57 s.", "Its runs, timed or not, include those on the perfect crystal, and the semilocal search for the defect's structures."]}}